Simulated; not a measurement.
{"formula": "InN", "space_group": "P6_3mc", "property": "a dopant's or impurity's charge states, levels and formation energy", "of": {"defect": "Pt on In's site"}, "series": ["Guests on In's site in InN (P6_3mc)", "Pt on In's site in different crystals"], "results": {"r²SCAN": {"method": {"name": "r²SCAN supercell at one k-point, searched from several starting structures in PBEsol, corrected for its size, and set against HSE06's band edges, with the energies of the states that are stable or nearly so from a larger supercell of 140 atoms at four k-points", "program": "VASP 6.6.1 for the supercells and the alignment of the band edges, and our DFT code for the host's permittivities, gap in HSE06 and competing phases, with our own scripts for the search, the relaxations and the size correction", "known_error": "As it's run here, against 33 measured levels of 4d and 5d metals on a site (21 in Si or Ge), this method was 0.18 eV off on average, or 14% of the gap (35% at worst), and mostly too high, where guessing mid-gap is 26% off. Any that it didn't find in the gap (5) count as at its edge. That passed our mark. For impurities of all sorts it missed our pass mark in Ge, since it lacked over a fifth of the levels and it often mistook the change from one guest to another: 29 levels were 24% of the gap off on average, and mostly too high. The tests of the method as it's run here weren't blind: the calculation, and our rules for which values count, were refined after results on those cases had been seen, though nothing was fitted to them. Formation energies were checked only for 8 interstitial 3d metals in Si, and were 0.43 eV (16%) from measured ones on average, and mostly too low.", "formation_energies": "They are VASP's, all lowered by 0.07 eV, which is our DFT code's difference from it on single points at a charge of +3, each with its own elements. That is because VASP's PAW files here are lighter."}, "values": {"host_band_gap_in_HSE06_eV": 0.68, "stable_charges": [3, 2, 1], "further_charges_may_be_stable": true, "transition_levels": [{"charges": "+3/+2", "above_valence_band_eV": 0.39, "below_conduction_band_eV": 0.29}, {"charges": "+2/+1", "above_valence_band_eV": null, "below_conduction_band_eV": null}], "formation_energy_with_fermi_level_at_valence_band_top_eV": {"+3": 3.97, "+2": 4.36, "+1": null}, "formation_energy_with_fermi_level_in_mid_gap_eV": 4.99, "growth_for_these_energies": {"chemical_potentials_from_elements_at_0_K_eV": {"Pt": -1.88, "In": 0.0}, "in_equilibrium_with": ["elemental In", "solid PtIn₄ from our own calculations"]}, "unpaired_electrons": {"+3": 0, "+2": 1}, "capture_of_a_carrier": {"check_of_the_relaxation_energy": {"method": "r²SCAN in VASP, on its own structures, corrected for each cell's size", "in_the_first_supercell_at_one_k_point_eV": 0.25, "in_140_atoms_with_four_k_points_eV": 0.27}, "charge_before": 2, "captures": "hole", "zero_phonon_line_eV": 0.39, "relaxation_energy_eV": 0.25, "mean_phonon_energy_meV": null, "huang_rhys_factor": null, "classical_barrier_to_nonradiative_capture_eV": 0.02, "emission_peak_if_radiative_eV": null, "emission_width_at_300_K_eV": null}}, "bader_charges": {"method": "Bader's partition of r²SCAN's density in our DFT code, on VASP's structures and spins, in units of e. They are usually much smaller than formal charges.", "by_the_cell's_charge": {"+3": {"guest": 1.17, "atom_that_it_replaces": 1.56, "nearest_neighbours": [{"element": "N", "count": 4, "mean_charge": -1.17, "in_the_perfect_crystal": -1.55}]}, "+2": {"guest": 1.05, "atom_that_it_replaces": 1.56, "nearest_neighbours": [{"element": "N", "count": 4, "mean_charge": -1.23, "in_the_perfect_crystal": -1.55}]}}}, "second_code": {"method": "Our DFT code repeated the stable states in r²SCAN as single points on VASP's structures and spins, with its own PAW files and its own energies of the elements. It then searched each for a lower electronic state, with the spin free and the atoms held. The structures, the band edges, any change in a larger supercell and any hydrogen-like estimate are taken from the first calculation, so those aren't checked.", "levels_above_valence_band": {"(+3/+2)": {"VASP_eV": 0.39, "dft_eV": 0.42, "difference_as_percent_of_the_gap": 5.5}}, "formation_energy_from_the_elements_in_mid_gap": {"VASP_eV": 3.19, "dft_eV": 3.11, "difference_as_percent": -2.2}, "search_by_charge": {"+3": "It found no state more than 0.05 eV lower.", "+2": "It found no state more than 0.05 eV lower."}}}, "HSE06": {"method": {"name": "HSE06 supercell at one k-point, with the atoms relaxed from where r²SCAN left them after a search in PBEsol, and corrected for its size, with r²SCAN's changes of energy in a larger supercell of 140 atoms at four k-points", "program": "Our DFT code, after the semilocal runs in VASP 6.6.1, with our own scripts for the search, the relaxations and the size correction", "known_error": "As it's run here, against 33 measured levels of 4d and 5d metals on a site (21 in Si or Ge), this method was 0.12 eV off on average, or 10% of the gap (32% at worst), and mostly too high, where guessing mid-gap is 26% off. Any that it didn't find in the gap (6) count as at its edge. That passed our mark. For impurities of all sorts it missed our pass mark in Ge, since it lacked over a fifth of the levels and it often mistook the change from one guest to another: 30 levels were 24% of the gap off on average, and mostly too high. The tests of the method as it's run here weren't blind: the calculation, and our rules for which values count, were refined after results on those cases had been seen, though nothing was fitted to them."}, "values": {"host_band_gap_eV": 0.68, "stable_charges": [3, 2, 1, 0], "further_charges_may_be_stable": true, "transition_levels": [{"charges": "+3/+2", "above_valence_band_eV": 0.21, "below_conduction_band_eV": 0.47}, {"charges": "+2/+1", "above_valence_band_eV": 0.5, "below_conduction_band_eV": 0.18}, {"charges": "+1/0", "above_valence_band_eV": null, "below_conduction_band_eV": null}], "capture_of_a_carrier": {"charge_before": 3, "captures": "electron", "zero_phonon_line_eV": 0.47, "relaxation_energy_eV": 0.4, "mean_phonon_energy_meV": 61, "huang_rhys_factor": 6.6, "classical_barrier_to_nonradiative_capture_eV": 0.0, "emission_peak_if_radiative_eV": null, "emission_width_at_300_K_eV": null}}}, "DD-RSH-CAM": {"method": {"name": "DD-RSH-CAM supercell at one k-point, with the atoms relaxed from where r²SCAN left them after a search in PBEsol, and corrected for its size, with r²SCAN's changes of energy in a larger supercell of 140 atoms at four k-points", "program": "Our DFT code, after the semilocal runs in VASP 6.6.1, with our own scripts for the search, the relaxations and the size correction", "known_error": "As it's run here, against 31 measured levels of 4d and 5d metals on a site (21 in Si or Ge), this method was 0.17 eV off on average, or 13% of the gap (32% at worst), and mostly too high, where guessing mid-gap is 25% off. Any that it didn't find in the gap (6) count as at its edge. That passed our mark. It gave no value for 2 more. For impurities of all sorts it missed our pass mark in Ge, since it lacked over a fifth of the levels and it often mistook the change from one guest to another: 30 levels were 23% of the gap off on average, and mostly too high. The tests of the method as it's run here weren't blind: the calculation, and our rules for which values count, were refined after results on those cases had been seen, though nothing was fitted to them."}, "values": {"host_band_gap_eV": 0.68, "stable_charges": [3, 2, 1, 0], "further_charges_may_be_stable": true, "transition_levels": [{"charges": "+3/+2", "above_valence_band_eV": 0.32, "below_conduction_band_eV": 0.36}, {"charges": "+2/+1", "above_valence_band_eV": 0.59, "below_conduction_band_eV": 0.09}, {"charges": "+1/0", "above_valence_band_eV": null, "below_conduction_band_eV": null}], "capture_of_a_carrier": {"charge_before": 3, "captures": "electron", "zero_phonon_line_eV": 0.36, "relaxation_energy_eV": 0.41, "mean_phonon_energy_meV": 60, "huang_rhys_factor": 6.7, "classical_barrier_to_nonradiative_capture_eV": 0.0, "emission_peak_if_radiative_eV": null, "emission_width_at_300_K_eV": null}}}}, "formation_energy_from_the_elements_in_mid_gap": {"about": "The guest comes from its element at 0 K, and any atom that it replaces returns to its own, so no compound limits their chemical potentials. The Fermi level is in the middle of HSE06's gap, and each method has its own lowest charge there. The elements have r²SCAN's structures and magnetic orders in each method, but for weak moments and moves worth under 0.05 eV, and any change that r²SCAN found in a larger supercell is added in each. Unless it's noted otherwise, the r²SCAN and rev-vdW-DF2 values are VASP's, shifted by our DFT code's difference from it on single points in r²SCAN. The HSE06 value comes from the same code and supercells as its levels, with no dispersion forces. The rev-vdW-DF2 value comes from single points in VASP on r²SCAN's structures and spins, at each charge within 0.5 eV of the lowest in r²SCAN. HSE06's and rev-vdW-DF2's formation energies haven't been checked against measurements. The charge in mid-gap is +3 in r²SCAN, +2 in HSE06, +3 in rev-vdW-DF2. HSE06's value rests on elemental Pt, and a hybrid is poorly suited to a metal with partly filled d bands.", "r²SCAN": {"program": "VASP, shifted towards our DFT code", "charge": 3, "energy_eV": 3.11}, "HSE06": {"program": "our DFT code", "charge": 2, "energy_eV": 3.5, "by_charge_with_fermi_level_at_valence_band_top_eV": {"+3": 2.61, "+2": 2.82, "+1": 3.32}}, "rev-vdW-DF2": {"program": "VASP, shifted towards our DFT code", "charge": 3, "energy_eV": 2.72}, "agreement": {"on_the_sign": "they agree", "spread_eV": 0.78, "spread_as_percent_of_the_mean_size": 25}}, "explaining_quantities": {"about": "These are for the first supercell, and the charges that came out stable, except those whose energy is only an estimate. Each functional relaxes from the last one's structure, and stops once it's predicted to gain under 8 meV more (16 in r²SCAN, after its first step), so distances may be a few hundredths of an Å off its own minimum, or still the last one's. One k-point can split bonds that should be equal, by as much as 6% for a soft centre in a narrow gap, and so a splitting of that size doesn't show a real distortion. A guest's move off its site may be false too. Orbitals are Kohn–Sham ones at the supercell's one k-point, which misses the band edges, and count from that functional's own valence-band top with no correction for the cell's charge, so they aren't transition levels. The nearest atoms needn't all be bonded.", "host_band_edges_on_r²SCAN's_structure_with_the_mean_potentials_aligned": {"r²SCAN": {"valence_band_top_eV": 0.0, "conduction_band_bottom_eV": 0.08}, "HSE06": {"valence_band_top_eV": -0.49, "conduction_band_bottom_eV": 0.19}}, "host_static_permittivity_in_HSE06_principal_values": [12.0, 12.0, 13.5], "r²SCAN": {"moments_and_shares": "within VASP's atomic spheres", "nearest_atoms_of_the_replaced_atom_Å": {"N": [2.16, 2.16, 2.16, 2.17]}, "by_charge": {"+3": {"nearest_atoms_Å": {"N": [1.96, 1.96, 1.96, 1.97]}, "guest_off_its_site_Å": 0.03, "largest_move_of_a_host_atom_Å": 0.22, "the_cell's_moment_μB": 0, "highest_filled_orbital": {"eV": -0.23, "percent_on_the_guest": 2}, "lowest_empty_orbital": {"eV": 0.46, "percent_on_the_guest": 38}}, "+2": {"nearest_atoms_Å": {"N": [2.0, 2.0, 2.0, 2.02]}, "guest_off_its_site_Å": 0.03, "largest_move_of_a_host_atom_Å": 0.21, "the_cell's_moment_μB": 1, "moment_on_the_guest_μB": 0.4, "highest_filled_orbital": {"eV": 0.19, "percent_on_the_guest": 39}, "lowest_empty_orbital": {"eV": 0.73, "percent_on_the_guest": 39}}}}, "HSE06": {"moments_and_shares": "Hirshfeld's and Voronoi's, in our DFT code", "nearest_atoms_of_the_replaced_atom_Å": {"N": [2.16, 2.16, 2.16, 2.17]}, "by_charge": {"+3": {"nearest_atoms_Å": {"N": [1.94, 1.94, 1.94, 1.95]}, "guest_off_its_site_Å": 0.03, "largest_move_of_a_host_atom_Å": 0.25, "the_cell's_moment_μB": 0, "highest_filled_orbital": {"eV": -0.28, "percent_on_the_guest": 1}, "lowest_empty_orbital": {"eV": 1.13, "percent_on_the_guest": 27}}, "+2": {"nearest_atoms_Å": {"N": [1.98, 1.99, 2.0, 2.02]}, "guest_off_its_site_Å": 0.04, "largest_move_of_a_host_atom_Å": 0.23, "the_cell's_moment_μB": 1, "moment_on_the_guest_μB": 0.43, "highest_filled_orbital": {"eV": 0.08, "percent_on_the_guest": 27}, "lowest_empty_orbital": {"eV": 1.38, "percent_on_the_guest": 27}}, "+1": {"nearest_atoms_Å": {"N": [2.04, 2.04, 2.05, 2.1]}, "guest_off_its_site_Å": 0.04, "largest_move_of_a_host_atom_Å": 0.15, "the_cell's_moment_μB": 2, "moment_on_the_guest_μB": 0.95, "highest_filled_orbital": {"eV": 0.29, "percent_on_the_guest": 28}, "lowest_empty_orbital": {"eV": 1.62, "percent_on_the_guest": 36}}}}, "DD-RSH-CAM": {"moments_and_shares": "Hirshfeld's and Voronoi's, in our DFT code", "nearest_atoms_of_the_replaced_atom_Å": {"N": [2.16, 2.16, 2.16, 2.17]}, "by_charge": {"+3": {"nearest_atoms_Å": {"N": [1.94, 1.94, 1.94, 1.95]}, "guest_off_its_site_Å": 0.03, "largest_move_of_a_host_atom_Å": 0.25, "the_cell's_moment_μB": 0, "highest_filled_orbital": {"eV": -0.3, "percent_on_the_guest": 0}, "lowest_empty_orbital": {"eV": 1.4, "percent_on_the_guest": 24}}, "+2": {"nearest_atoms_Å": {"N": [1.98, 1.99, 2.0, 2.02]}, "guest_off_its_site_Å": 0.04, "largest_move_of_a_host_atom_Å": 0.23, "the_cell's_moment_μB": 1, "moment_on_the_guest_μB": 0.44, "highest_filled_orbital": {"eV": 0.0, "percent_on_the_guest": 24}, "lowest_empty_orbital": {"eV": 1.65, "percent_on_the_guest": 22}}, "+1": {"nearest_atoms_Å": {"N": [2.04, 2.04, 2.05, 2.11]}, "guest_off_its_site_Å": 0.05, "largest_move_of_a_host_atom_Å": 0.14, "the_cell's_moment_μB": 2, "moment_on_the_guest_μB": 0.96, "highest_filled_orbital": {"eV": 0.19, "percent_on_the_guest": 24}, "lowest_empty_orbital": {"eV": 1.87, "percent_on_the_guest": 34}}}}}, "structure": {"host": {"relaxed_in": "r²SCAN", "relaxed_by": "our DFT code", "cell": {"a": 3.547, "c": 5.722}, "sites": [["In", "2b", "1/3", "2/3", 0], ["N", "2b", "1/3", "2/3", 0.3794]], "starting_structure": "a measured one from the Crystallography Open Database"}, "defect_in_r²SCAN": {"supercell_vectors_Å": [[10.642, 0.0, 0.0], [5.321, 9.217, 0.0], [0.0, 0.0, 11.444]], "the_16_nearest_atoms_from_the_guest_by_charge_Å": {"+3": [["N", -1.61, -0.93, -0.6], ["N", 1.63, -0.91, -0.59], ["N", 0.02, 1.86, -0.61], ["N", 0.02, -0.01, 1.97], ["In", -1.75, -1.02, -2.9], ["In", 0.01, 2.02, -2.9], ["In", 1.77, -1.02, -2.89], ["N", 0.01, -0.01, -3.56], ["In", 0.01, 2.1, 2.87], ["In", -1.82, -1.06, 2.87], ["In", 1.84, -1.06, 2.87], ["In", -3.57, 0.05, 0.04], ["In", -1.74, -3.13, 0.04], ["In", -1.81, 3.09, 0.04], ["In", 1.85, 3.08, 0.04], ["In", 1.77, -3.13, 0.04]], "+2": [["N", -1.61, -1.0, -0.62], ["N", -0.03, 1.92, -0.55], ["N", -0.02, 0.06, 2.0], ["N", 1.62, -1.03, -0.63], ["In", -0.02, 2.01, -2.84], ["In", 1.78, -1.05, 2.85], ["In", 1.75, -1.06, -2.88], ["In", -1.76, -1.05, -2.88], ["In", -1.81, -1.04, 2.86], ["N", -0.01, -0.02, -3.54], ["In", 3.54, -0.01, 0.04], ["In", -3.55, 0.01, 0.04], ["In", 1.81, 3.07, 0.06], ["In", -0.02, 2.12, 2.87], ["In", -1.84, 3.08, 0.06], ["In", -1.75, -3.14, 0.04]]}}}, "notes": {"on all the methods": ["Charges from +3 to −1 were calculated, in a supercell of 72 atoms whose images lie 10.6 Å apart. There, at one mean-value k-point, away from Γ, VASP relaxed 49 defect structures with PBEsol, and then, with r²SCAN, the best at each charge that the defect held. A relaxation stops, often at its first step in the second functional, once it is predicted to gain under 4 meV more in the first or 8 meV in the second (16 after its first step), and that gain is counted. One that runs out of steps may have up to 50 meV left. The size correction (after Kumagai and Oba) uses a static permittivity of 12.0 to 13.5 by axis, from our DFT code's perturbation theory with HSE06. That permittivity may not be converged. Of the structures in PBEsol, 24 began from random distortions, at charges of +3, +2, +1 and 0. Where PBEsol left other forms near the best there, the lowest few were relaxed in r²SCAN too. Last, two in PBEsol began from the best structure of a nearby charge. That stage found no clearly lower state that is counted.", "Only the nearest neighbours are listed, so longer bonds may be left out.", "Every value leaves out spin–orbit coupling. It is strong in the 5d shell of Pt, so any level or spin that involves that shell is less sure.", "The host was relaxed with its symmetry kept. On a coarser k-mesh that both codes took, VASP's gap with the supercell's PAW files differs from our DFT code's in HSE06 by −0.010 eV (−1.4%), and in DD-RSH-CAM by +0.002 eV (+0.3%).", "DD-RSH-CAM's share of exact exchange comes from the electronic permittivity in HSE06, since r²SCAN nearly closes the gap, and wasn't made self-consistent. Fitted to the screening in the random-phase approximation on r²SCAN's bands, its inverse range is 1.35 Å⁻¹.", "The search can still miss a lower structure. In 91 settled defects of a random sample, twelve further random starting structures at each charge that they held lowered the least energy at some Fermi level by over 0.1 eV in 11, in r²SCAN's first supercell. The median of those falls was 0.4 eV (17% of the gap), and the largest 1.9 eV. Counting unstable charges too, 27 of 424 states fell by over 0.1 eV. This record's values include no such further random structures.", "To scale any error here, 0.1 eV is 15% of this crystal's gap in HSE06. The tests and other runs of ours that the methods' notes cite mostly used earlier builds of the programs."], "on r²SCAN": ["Aligned by the mean electrostatic potential, HSE06's valence-band top lies 0.49 eV below r²SCAN's, and its conduction-band bottom 0.11 eV above r²SCAN's, whose gap is 0.08 eV with the supercell's settings. Unless it is said below, a deep level stays put while those edges move, so its depth changes by that edge's shift.", "With r²SCAN, VASP also relaxed the states that are stable or nearly so in a larger supercell, of 140 atoms whose images lie 13.6 Å apart, and corrected them likewise. That changed their energies by −0.13 eV at +3, +0.05 eV at +2 and +0.08 eV at +1. In that cell they and the perfect crystal were last relaxed with four k-points in place of one, which by itself changed their energies by up to 0.03 eV. The results include those changes, while the structures and the relaxation that follows a capture are the first cell's. Any other charge takes the change of the nearest one that was repeated. Counting from the valence-band top, the first cell alone gave (+3/+2) at 0.20 eV; (+2/+1) at 0.65 eV; (+1/0) not settled. A still larger cell might move (+3/+2) by up to as much again, either way.", "The level (+2/+1) isn't given: a further electron may well be held like the one before it, but this method can't show how deeply. It isn't known whether the defect can turn negative.", "At a charge of +2, with one unpaired electron and 48% of the atoms' spin on one Pt, it has 4 N at 2.00 Å, where In had 4 N at 2.16 Å. At a charge of +3, it has 4 N at 1.96 Å, where In had 4 N at 2.16 Å.", "By these energies the crystal can't form from N₂ at 1000 K and 1 bar (−1.03 eV for N), so the growth that needs the least of that gas is taken, whether or not it is the best.", "At a charge of +2 the defect can capture a hole from the valence-band top, which frees 0.39 eV. The atoms then move, by 1.9 amu^½ Å in mass-weighted distance, and give 0.25 eV to phonons, so the emission peaks at 0.14 eV. Of that relaxation, 0.07 eV is the correction for the cell's size, mostly for the ions' polarisation beyond it. The motion and its forces are only those within the cell. The two states' parabolas cross 0.02 eV up, which is the classical barrier to capture without light. Any error in HSE06's gap passes into these energies. With the atoms held, the captured hole's level lies near its band as the supercell's own run has that, which needn't be at the edge from which these energies count. So it may be mixed with that band's states, which would weaken the forces, and the phonons' energy, the Huang–Rhys factor and any emission's width aren't settled. This isn't the light of a transition within Pt's own d or f shells, which wasn't calculated. By these energies so much of what the capture frees goes to phonons that it would hardly give light, so its peak is only for information. In our tests of an earlier version of this method in GaN, emission peaks were 0.15 to 0.9 eV too low, or 4 to 26% of its gap.", "Where Pt has a partly filled d or f shell, its levels are less sure, since r²SCAN misplaces such a shell. No sure result came of the search for a distortion that traps an electron at a charge of +3, so a lower state at a charge of +2 may have been missed.", "These further numbers aren't settled. By r²SCAN's own states, at +3, +2, +1, 0 and −1, (+2/+1) lies 0.00 eV inside the conduction band, and (+1/0) lies 0.38 eV inside the conduction band.", "Whether a charge more negative than +1 is stable isn't known, since that turns on an energy that this method can't give.", "These numbers aren't settled, and are only for information. With the Fermi level at the valence-band top, the formation energy came out at 5.02 eV or less at a charge of +1, 5.69 eV or less at 0 and 7.96 eV at −1. A bound isn't a run's energy, but that of the next charge with a weakly bound carrier added.", "The level (+3/+2) lies inside r²SCAN's own valence band, and would leave the gap if it moved with that edge to HSE06's.", "The chemical potentials rest on energies at 0 K in r²SCAN, by our DFT code, of the elements, the host and any competing phases, each relaxed within its symmetry and searched for lower magnetic states in small cells. Those phases were picked from lists of known and predicted crystals by earlier calculations and learned potentials' estimates, so one may have been missed. Unmeasured cells that seem to be only the host with a little of the guest weren't counted.", "The potentials depend on a compound of which our lists have no measured structure. If it isn't really so stable, the defect would usually cost less."], "on HSE06": ["Our DFT code then relaxed the perfect cell and eight of the defect's structures in HSE06, on the same lattice. The perfect cell's atoms hardly moved. The valence-band top and the gap of 0.68 eV are HSE06's by our DFT code for the crystal's own cell, whose atoms were relaxed likewise, but on a k-mesh and with its symmetry kept. That hardly changed the gap.", "At each structure's end our DFT code searched for a lower electronic state, with the net spin free. The atoms were held in that search, so it can miss a state that is lower only once they have moved. For the states that count it found none more than 0.03 eV lower.", "With r²SCAN, VASP also relaxed the states that are stable or nearly so in a larger supercell, of 140 atoms whose images lie 13.6 Å apart, and corrected them likewise. That changed their energies by −0.13 eV at +3, +0.05 eV at +2 and +0.08 eV at +1. In that cell they and the perfect crystal were last relaxed with four k-points in place of one, which by itself changed their energies by up to 0.03 eV. HSE06 wasn't run in that cell, and its energies at those charges are given the same changes. A still larger cell might move a level by up to as much again, either way. Any other charge takes the change of the nearest one that was repeated.", "As the Fermi level rises through the gap, the defect's charge goes from +3 to +2, then +1, then 0. (+3/+2) lies 0.21 eV above the valence-band top and 0.47 eV below the conduction-band bottom. (+2/+1) lies 0.50 eV above the valence-band top and 0.18 eV below the conduction-band bottom. (+1/0) isn't settled: at a charge of 0, a further electron may well be held like the one before it, but this method can't show by how much. It isn't known whether the defect can turn negative.", "Counting from the valence-band top, the study from r²SCAN's energies, in the same gap, has (+3/+2) at 0.39 eV; (+2/+1) not settled; (+1/0) not settled. Not all of that study's levels are settled.", "At a charge of +1, with two unpaired electrons and 47% of the atoms' spin on one Pt, it has 4 N at 2.04 to 2.10 Å, where In had 4 N at 2.16 Å. At a charge of +2, with one unpaired electron and 42% of the atoms' spin on one Pt, it has 4 N at 1.98 to 2.02 Å, where In had 4 N at 2.16 Å. At a charge of +3, it has 4 N at 1.94 Å, where In had 4 N at 2.16 Å.", "The defect's own relaxation in HSE06 gained 0.04 eV at +3, 0.01 eV at +2, 0.01 eV at +1, 0.02 eV at 0 and 0.05 eV at −1.", "At a charge of +3 the defect can capture an electron from the conduction-band bottom, which frees 0.47 eV. The atoms then move, by 1.9 amu^½ Å in mass-weighted distance, and give 0.40 eV to phonons, so the emission peaks at 0.07 eV. Of that relaxation, 0.10 eV is the correction for the cell's size, mostly for the ions' polarisation beyond it. The motion and its forces are only those within the cell. By the forces that set off that motion, the phonons' mean energy is 61 meV, and so the Huang–Rhys factor is 6.6. That makes the band 0.37 eV wide at half its height in the cold, and 0.41 eV at 300 K. The two states' parabolas cross 0.00 eV up, which is the classical barrier to capture without light. Any error in HSE06's gap passes into these energies. Stiff modes rule the phonons' mean energy, so the Huang–Rhys factor is a lower bound. This isn't the light of a transition within Pt's own d or f shells, which wasn't calculated. By these energies so much of what the capture frees goes to phonons that it would hardly give light, so its peak and width are only for information. This hybrid's light, as it's calculated here, wasn't checked against measurement.", "Where Pt has a partly filled d or f shell, its levels are less sure, since its starting structures and spins come from semilocal functionals, and a hybrid too can misplace such a shell. That near the valence-band top, and at so high a charge, (+3/+2) may not lie in the gap at all, given the error of the correction for the cell's size. No sure result came of the search for a distortion that traps an electron at a charge of +3, so a lower state at a charge of +2 may have been missed.", "These further numbers aren't settled. By HSE06's own states, at +3, +2, +1, 0 and −1, (+1/0) lies 0.19 eV inside the conduction band."], "on DD-RSH-CAM": ["Our DFT code then relaxed the perfect cell and eight of the defect's structures in DD-RSH-CAM, on the same lattice. The perfect cell's atoms hardly moved. The valence-band top and the gap of 0.68 eV are DD-RSH-CAM's by our DFT code for the crystal's own cell, whose atoms were relaxed likewise, but on a k-mesh and with its symmetry kept. That hardly changed the gap. DD-RSH-CAM's share of exact exchange falls from 100% at short range to 14% at long range, which is the inverse of the crystal's electronic permittivity, and is half way between at 0.4 Å.", "At each structure's end our DFT code searched for a lower electronic state, with the net spin free. The atoms were held in that search, so it can miss a state that is lower only once they have moved. For the states that count it found none more than 0.03 eV lower.", "With r²SCAN, VASP also relaxed the states that are stable or nearly so in a larger supercell, of 140 atoms whose images lie 13.6 Å apart, and corrected them likewise. That changed their energies by −0.13 eV at +3, +0.05 eV at +2 and +0.08 eV at +1. In that cell they and the perfect crystal were last relaxed with four k-points in place of one, which by itself changed their energies by up to 0.03 eV. DD-RSH-CAM wasn't run in that cell, and its energies at those charges are given the same changes. A still larger cell might move a level by up to as much again, either way. Any other charge takes the change of the nearest one that was repeated.", "As the Fermi level rises through the gap, the defect's charge goes from +3 to +2, then +1, then 0. (+3/+2) lies 0.32 eV above the valence-band top and 0.36 eV below the conduction-band bottom. (+2/+1) lies 0.59 eV above the valence-band top and 0.09 eV below the conduction-band bottom. (+1/0) isn't settled: at a charge of 0, a further electron may well be held like the one before it, but this method can't show by how much. It isn't known whether the defect can turn negative.", "Counting from the valence-band top, the study from r²SCAN's energies, in HSE06's gap of 0.7 eV, has (+3/+2) at 0.39 eV; (+2/+1) not settled; (+1/0) not settled. That puts (+3/+2) 0.29 eV below HSE06's conduction-band bottom. Not all of that study's levels are settled.", "At a charge of +1, with two unpaired electrons and 47% of the atoms' spin on one Pt, it has 4 N at 2.04 to 2.11 Å, where In had 4 N at 2.16 Å. At a charge of +2, with one unpaired electron and 42% of the atoms' spin on one Pt, it has 4 N at 1.98 to 2.02 Å, where In had 4 N at 2.16 Å. At a charge of +3, it has 4 N at 1.94 Å, where In had 4 N at 2.16 Å.", "The defect's own relaxation in DD-RSH-CAM gained 0.04 eV at +3, 0.02 eV at +2, 0.02 eV at +1, 0.03 eV at 0 and 0.04 eV at −1.", "At a charge of +3 the defect can capture an electron from the conduction-band bottom, which frees 0.36 eV. The atoms then move, by 1.6 amu^½ Å in mass-weighted distance, and give 0.41 eV to phonons, which is more than that, so it gives off no light. Of that relaxation, 0.10 eV is the correction for the cell's size, mostly for the ions' polarisation beyond it. The motion and its forces are only those within the cell. By the forces that set off that motion, the phonons' mean energy is 60 meV, and so the Huang–Rhys factor is 6.7. The two states' parabolas cross 0.00 eV up, which is the classical barrier to capture without light. Any error in DD-RSH-CAM's gap passes into these energies. Stiff modes rule the phonons' mean energy, so the Huang–Rhys factor is a lower bound. This isn't the light of a transition within Pt's own d or f shells, which wasn't calculated. This hybrid's light, as it's calculated here, wasn't checked against measurement.", "Where Pt has a partly filled d or f shell, its levels are less sure, since its starting structures and spins come from semilocal functionals, and a hybrid too can misplace such a shell. No sure result came of the search for a distortion that traps an electron at a charge of +3, so a lower state at a charge of +2 may have been missed.", "These further numbers aren't settled. By DD-RSH-CAM's own states, at +3, +2, +1, 0 and −1, (+1/0) lies 0.22 eV inside the conduction band."]}, "run_times": ["HSE06 single point, with a search for lower states, in our DFT code, 2 runs (72 atoms): 283 to 825 s each on 8 vCPUs (AMD EPYC).", "HSE06 relaxation, with a search for lower states, in our DFT code, 10 runs (72 atoms): 118 to 4,541 s each on 8 vCPUs (AMD EPYC, Intel Xeon).", "HSE06 band edges of the host in our DFT code (4 atoms): 7 s on 16 vCPUs (AMD EPYC).", "HSE06 relaxation of the host's own cell in our DFT code (4 atoms): 11 s on 8 vCPUs (AMD EPYC).", "DD-RSH-CAM single point, with a search for lower states, in our DFT code, 2 runs (72 atoms): 389 to 1,038 s each on 8 vCPUs (AMD EPYC).", "DD-RSH-CAM relaxation, with a search for lower states, in our DFT code, 10 runs (72 atoms): 257 to 12,912 s each on 8 vCPUs (AMD EPYC, Intel Xeon).", "DD-RSH-CAM band edges of the host in our DFT code, 2 runs (4 atoms): 10 to 19 s each on 16 vCPUs (AMD EPYC, Intel Xeon).", "DD-RSH-CAM relaxation of the host's own cell in our DFT code (4 atoms): 12 s on 8 vCPUs (AMD EPYC).", "HSE06 single point of a reference in our DFT code, 2 runs (1 atoms): 16 to 24 s each on 8 vCPUs (AMD EPYC).", "r²SCAN single point, with a search for lower states, in our DFT code, 3 runs (72 atoms): 150 to 299 s each on 8 vCPUs (Intel Xeon).", "r²SCAN single point of a reference in our DFT code, 2 runs (1 atoms): 3 to 4 s each on 8 vCPUs (AMD EPYC)."]}